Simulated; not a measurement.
{"formula": "Zr2TaTe6", "space_group": "C2/m", "property": "relaxed structure and formation energy", "method": {"name": "r²SCAN+rVV10", "program": "dft", "known_error": "On layered crystals in our tests, it missed measured formation enthalpies by 0.08 eV per atom and volumes by 1.9% on average. Its competing phases and elements may have used one too. Put on one zero, their energies agreed within 0.13 meV per atom in nine of ten, but about one magnetic run in fifty ended in another state."}, "notes": ["A learned potential took the relaxation's first steps, and DFT finished it. No distortion of lower symmetry was looked for, except any that an order of spins or orbitals brings, so the crystal may be unstable against one.", "The values with spin–orbit coupling rest on a further run, with no atom moved. All the others leave it out.", "The hull is built from a list of measured and predicted phases of these elements, in the same method. Most of those were relaxed by a learned potential and then loosely by DFT, which in a few left the potential's cell as it was.", "In our tests the cohesive energies of 22 transition metals missed by 0.4 eV per atom on average, and a compound carries its elements' errors in proportion.", "The states at the Fermi level are averaged over about 0.1 eV.", "A label such as Te1 counts that element's sites, in the structure's order.", "The formation energy is relative to ω-Zr (lower in r²SCAN+rVV10 than its usual form), bcc Ta and trigonal Te.", "Our list of phases has no other structure of this formula, so none was compared."], "structure": {"cell": {"a": 15.186, "b": 3.877, "c": 9.548, "beta": 108.9}, "sites": [["Zr", "4i", 0.3343, 0, 0.6683], ["Ta", "2a", 0, 0, 0], ["Te", "4i", 0.02, 0, 0.3032], ["Te", "4i", 0.311, 0, 0.3547], ["Te", "4i", 0.3619, 0, 0.9819]], "relaxed_in": "r²SCAN+rVV10", "before_relaxation": {"source": "a calculated one from the Alexandria database", "space_group": "C2/m", "cell": {"a": 15.61, "b": 3.861, "c": 9.72, "beta": 110.87}, "sites": [["Zr", "4i", 0.3343, 0, 0.6679], ["Ta", "2a", 0, 0, 0], ["Te", "4i", 0.0214, 0, 0.3019], ["Te", "4i", 0.3099, 0, 0.3563], ["Te", "4i", 0.3634, 0, 0.9801]]}}, "values": {"formation_energy_eV_per_atom": -0.818, "energy_above_hull_meV_per_atom": 29, "cohesive_energy_eV_per_atom": 4.74, "band_gap_eV": 0.0, "states_at_fermi_level_per_eV_per_atom": 0.4, "unenhanced_sommerfeld_coefficient_mJ_per_K2_per_mol_of_atoms": 0.93, "density_g_per_cm3": 7.05, "volume_Å3_per_atom": 29.55, "magnetic_order": "none", "formation_energy_with_spin_orbit_eV_per_atom": -0.815, "band_gap_with_spin_orbit_eV": 0.0, "states_at_fermi_level_with_spin_orbit_per_eV_per_atom": 0.41, "dimensions_of_bonding": 2, "is_polar": false, "nearest_neighbours_Å": {"Ta–Te": 2.81, "Zr–Te": 2.89}, "neighbours": {"Zr": "6 Te (5 at 2.89 and 1 at 2.90 Å) [ZrTe₆ octahedron, angles 84 to 96°]", "Ta": "6 Te (2 at 2.81 and 4 at 2.82 Å) [TaTe₆ octahedron, angles 84 to 96°]", "Te1": "1 Ta at 2.81 Å and 2 Zr at 2.89 Å", "Te2": "3 Zr (2 at 2.89 and 1 at 2.90 Å)", "Te3": "2 Ta at 2.82 Å and 1 Zr at 2.89 Å"}, "shortest_distances_of_other_pairs_Å": {"Zr–Ta": 3.87, "Zr–Zr": 3.88, "Ta–Ta": 3.88}, "lowest_mixture_of_other_formulas": [{"formula": "ZrTe2", "space_group": "P-3m1", "share_of_atoms": 0.667, "formation_energy_eV_per_atom": -1.057, "structure_is_from": "the Materials Project"}, {"formula": "TaTe2", "space_group": "C2/m", "share_of_atoms": 0.333, "formation_energy_eV_per_atom": -0.428, "structure_is_from": "the Materials Project"}], "energy_above_that_mixture_meV_per_atom": 29}, "notes_on_the_results": {"notes": ["Through its 6 Te, Zr shares edges with 4 Zr and 2 Ta. Through its 6 Te, Ta shares edges with 4 Zr and 2 Ta.", "The strongest bonds, judged by their lengths, form layers, and the shortest contact between those is Te–Te at 3.88 Å.", "The relaxed crystal is itself among the listed phases, one from Alexandria.", "No lower state came from starting with parallel or opposed spins."]}, "run_times": {"relaxation_and_ground_state": ["The learned potential PET-MAD, first guess at the structure, which DFT may not use (9 atoms): 13 s on 4 vCPUs (AMD EPYC).", "r²SCAN+rVV10 single point, 5 runs (9 atoms): from 10 s (120 k-points, light settings) to 19 s (36 k-points, spin-polarised) on 4 vCPUs (AMD EPYC), summing to 68 s.", "r²SCAN+rVV10 single point, 7 runs (spin-polarised, light settings): from 8 s (9 atoms, 120 k-points) to 23 s (18 atoms, 72 k-points) on 16 vCPUs (AMD EPYC), summing to 1.7 min.", "r²SCAN+rVV10 relaxation, 2 runs (9 atoms): 19 s (144 k-points, 8 steps) and 19 s (392 k-points, 4 steps) on 16 vCPUs (AMD EPYC).", "r²SCAN+rVV10 single point with band energies (9 atoms, 180 k-points, bands at 268 k-points): 17 s on 16 vCPUs (AMD EPYC).", "r²SCAN+rVV10 single point with density of states (9 atoms, 81 k-points, 648-point k-mesh for the density of states): 13 s on 16 vCPUs (AMD EPYC).", "r²SCAN+rVV10+SOC single point with density of states (9 atoms, 81 k-points, 648-point k-mesh for the density of states): 38 s on 16 vCPUs (AMD EPYC).", "Together these used 61 vCPU-minutes."]}}